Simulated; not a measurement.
{"formula": "Hf4Au2CN", "space_group": "P-3m1", "property": "optical response and colour of a metal", "method": {"name": "r²SCAN", "program": "dft", "known_error": "In our tests on 21 metals, its reflectance near 633 nm missed the measured one by 4 percentage points in the median, but by 19 to 28 in copper, TiN and AuAl₂, and in an earlier test by 38 in VN."}, "notes": ["The spectrum is that of independent particles, without local fields or spin–orbit coupling. The free electrons' damping isn't calculated, but taken as 0.1 eV. The transitions between bands are smeared by 0.1 eV, and their lifetimes, which would smooth peaks and dips, are left out.", "A reflectance is a flat surface's at normal incidence, and the colour is that of its mirror reflection in daylight. They and ε are means over polarisations. The film is free-standing and has that mean ε, and the sunlight is AM1.5G. The sphere is far smaller than the wavelength, and a value for a range is a mean over photon energy. The dip is the lowest clear local minimum from 390 to 750 nm, and its place is only rough.", "r²SCAN puts the filled d bands of Au too high, so any transitions from them begin too low, in a true metal by some tenths of an eV.", "The lowest plasmon is taken as the first energy at which ε₁ rises through zero with an ε₂ under 2, or under 5 if that zero is sharp. The strongest peak of energy loss can lie far higher. Over 8 eV ε₁ often grazes zero, so the plasmon can be many eV wide, and another zero could have counted. Its energy hasn't been tested against measurement."], "structure": {"cell": {"a": 3.263, "c": 13.975}, "sites": [["Hf", "2d", "1/3", "2/3", 0.0921], ["Hf", "2d", "1/3", "2/3", 0.4108], ["Au", "2d", "1/3", "2/3", 0.7477], ["C", "1a", 0, 0, 0], ["N", "1b", 0, 0, 0.5]], "relaxed_in": "r²SCAN", "starting_structure": "a calculated one from the Open Quantum Materials Database"}, "values": {"unscreened_plasma_energy_of_free_electrons_eV": 3.39, "least_unscreened_plasma_energy_over_polarisations_eV": 1.99, "polarisation_of_plasmon_and_onset": "across c", "lowest_plasmon_eV": 14.54, "interband_onset_eV": null, "reflectance_percent": {"450 nm": 48, "550 nm": 44, "633 nm": 51, "650 nm": 52}, "permittivity_at_633_nm": {"ε1": -1.2, "ε2": 15}, "dip_in_reflectance": {"wavelength_nm": 510, "reflectance_percent": 39}, "interband_ε2": {"0.5 eV": 63, "0.75 eV": 39, "1 eV": 38, "1.25 eV": 24, "1.5 eV": 20, "2 eV": 14, "3 eV": 11, "5 eV": 6.8}, "plasmonic_quality_−ε1/ε2_at_633_nm": 0.08, "colour_CIELAB": {"L*": 73, "a*": 9, "b*": -1, "C*": 9}, "sunlight_absorbed_by_an_opaque_piece_percent": 44, "daylight_through_a_10_nm_film_percent": 35, "width_of_hyperbolic_range_eV": 0.0, "absorption_of_a_small_sphere_in_water_um2_per_um3": {"400 to 700 nm": 18, "700 to 1350 nm": 6.2}, "mean_interband_ε2_from_800_to_2500_nm": 34}, "ground_state": {"method": "r²SCAN", "program": "dft", "energy_above_hull_meV_per_atom": 98, "magnetic_order": "none"}, "notes_on_the_results": {"notes": ["The free electrons' plasma energy is 3.39 eV (3.9 across c and 2.0 along c). The plasmon is given for light polarised across c, where the crystal conducts best. That polarisation's ε₁ first rises through zero at 2.28 eV, but with an ε₂ of 9.5 that is too damped to count as a plasmon. The lowest zero that is sharp, or has little loss, is the plasmon at 14.54 eV.", "Up to 8 eV, the mean ε₂ of the transitions between bands has local peaks of 16 at 2.7 eV, 9.9 at 3.8 eV and 8.7 at 7.6 eV. For light polarised across c, the ε₂ of the transitions between bands is already over 1 at 0.3 eV, the lowest energy that is looked at, so no onset is given. A clear window, in which it stays under 1 just above the plasmon, is looked for only where the plasmon lies under 5 eV.", "At 633 nm, by axis, ε is −3.9 + 15i across c and 4.0 + 14i along c. Depending on the polarisation, it reflects 55% across c and 44% along c, a contrast of 11 points.", "Between 0.5 and 5 eV, a small sphere of it in water absorbs with its most prominent peak at 3.28 eV, where its cross-section for each volume is 36 μm² per μm³ and ε is −0.52 + 8.0i for the polarisation that absorbs most. By 5 eV that cross-section has risen further, to 51. The sphere's plasmon needs ε₁ near −3.5 and a small ε₂.", "From 1.35 eV to 2.27 eV, ε₁ is negative for one polarisation and positive for another, and that is the widest of several such stretches. But to count as hyperbolic it has to be larger in size than ε₂ in both, and no such range is 0.05 eV wide. Within that stretch it comes nearest at 2.02 eV, where ε is −4.1 + 14i across c and 4.2 + 15i along c."]}, "run_times": {"this_property": ["r²SCAN single point with independent-particle optics (8 atoms, 676 k-points, 137 bands, k·p interpolation between the k-points): 2.9 min on 4 vCPUs (Intel Xeon)."]}}